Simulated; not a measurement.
{"formula": "Na3BiNp2Se6", "space_group": "C2/m", "property": "magnetic ordering temperature, exchange couplings and magnons", "method": {"name": "r²SCAN linear response, with a classical Monte Carlo", "program": "The DFT code and UppASD 6.0.2", "known_error": "Our tests had too few crystals with such spins to give its error."}, "notes": ["These values belong to the calculated collinear order, which may well not be the real one, and another order would have others.", "The spins are turned slightly, with all the electrons free to relax, and the energy is mapped on E = −Σ J e·e over pairs of unit vectors, so a positive J favours parallel spins.", "The response is on a k-mesh of 36 points, with 252 empty bands and a smearing of 0.05 eV.", "The Curie–Weiss temperature is much rougher than an ordering temperature, and can have the wrong sign where couplings compete.", "With the same couplings, quantum spins S would have mean-field and Curie–Weiss temperatures (S + 1)/S times as large as these classical ones.", "The remaining notes are on the crystal's structure and ground state.", "A partly filled 5f shell has several states in r²SCAN, and a calculation can end in one that is up to 0.1 eV per atom above the lowest, with another gap and another ranking of the magnetic orders.", "The ground state's moments on neptunium are the spins alone, without the orbital moments that spin–orbit coupling brings. The real moments on neptunium, and their order, may be quite different, or they may vanish.", "r²SCAN puts the filled 5f levels of neptunium too high and the empty ones too low, so the real gap may be much wider than r²SCAN's.", "The ground state's band edges weren't searched for again with spin–orbit coupling, so its gap with that may be too wide. The ground state's two gaps alone don't show whether spin–orbit coupling has inverted the bands.", "With spin–orbit coupling a gap in r²SCAN+rVV10 is usually too narrow, unless the bands are inverted, so it needn't be nearer the real one than the gap without.", "r²SCAN+rVV10 can choose the wrong magnetic order, or give one to a crystal that really has none."], "caution": "Some of these results are doubtful; see the notes after them.", "structure": {"cell": {"a": 7.347, "b": 12.654, "c": 7.288, "beta": 109.37}, "sites": [["Na", "2a", 0, 0, 0], ["Na", "4g", 0, 0.3372, 0], ["Bi", "2d", 0, 0.5, 0.5], ["Np", "4h", 0, 0.1684, 0.5], ["Se", "4i", 0.246, 0, 0.7384], ["Se", "8j", 0.2473, 0.3334, 0.7409]], "relaxed_in": "r²SCAN+rVV10", "starting_structure": "a calculated one from the Alexandria database"}, "values": {"neel_temperature_K": null}, "ground_state": {"method": "r²SCAN+rVV10", "program": "dft", "energy_above_hull_meV_per_atom": 2, "magnetic_order": "antiferromagnetic", "kind_of_order_is_decided_in_this_method": false}, "notes_on_the_results": {"notes": ["Because of the f moments of Np, none of the figures below is given as a value.", "In this calculation it is an insulator. Its spins are Np 3.99 μB, with what they induce around them. Spin–orbit coupling is left out, and the functional describes the f moments of Np badly, so what follows may be far from the truth.", "The chief couplings in meV, each with the first atom's number of such neighbours and how their spins lie: Np–Np +2.61 (2 at 4.21 Å, parallel), +3.20 (1 at 4.26 Å, opposed), −0.09 (2 at 7.35 Å, parallel), −0.37 (1 at 8.39 Å, opposed), +0.04 (2 at 8.46 Å, opposed).", "All of one atom's couplings add up to: Np +2.40 meV. In such a sum each counts as positive where it favours this order. The model fades them out between 7 and 14 Å, and each sum is of the faded ones, though the chief couplings are given whole. In the model, parallel spins lie 2.7 meV per spin below this order, with the structure held.", "Cooled in UppASD, the model ends in another collinear order, 2.7 meV per spin below this order. That gain is 69.1% of the cooled state's energy. In that state the Np–Np pairs at 4.26 Å that are opposed in this order have a mean cosine of +1.00, and the Np–Np pairs at 8.39 Å that are opposed in this order have a mean cosine of +1.00.", "In a classical Monte Carlo (UppASD) the cooled state orders at 12 K, against 30 K in mean field. That state isn't the collinear order that was calculated. Couplings from small turns may not hold so far from the calculated order, so they suggest only that turning some spins would lower it. The Curie–Weiss temperature is +30 K for these classical spins.", "In our tests this response put near neighbours' couplings up to about 4 meV too far in favour of the order that it started from. With couplings as weak as these, that can decide whether the order is stable, and raise its temperature and its magnons' energies and speeds.", "The remaining notes are on the crystal's structure and ground state.", "Its orders lie further apart than couplings of spins could put them, mostly by their fillings of the 5f orbitals, so the order is in doubt."]}, "run_times": {"this_property": ["r²SCAN single point (24 atoms, 30 k-points, spin-polarised, light settings): 19 s on 16 vCPUs (Intel Xeon).", "r²SCAN single point with exchange couplings (24 atoms, 36 k-points, spin-polarised): 11 min on 32 vCPUs (Intel Xeon).", "UppASD, classical Heisenberg Monte Carlo temperature scan with the model's ground state (4 spins and 128 couplings per cell, supercells of some thousands of spins): 31 s on 16 vCPUs (AMD EPYC).", "Together these used 5.9 vCPU-hours."]}}